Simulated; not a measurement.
{"formula": "Fe2Ni3Rh3", "space_group": "Pmmm", "property": "electric field gradients and quadrupole couplings", "method": {"name": "r²SCAN", "program": "our DFT code", "known_error": "In our tests on 74 crystals, none a known magnet or with a U, 83 quadrupole couplings lay typically 10% from the measured ones, but small ones can be far off, and in four salts with nearly degenerate d orbitals Fe's Mössbauer splittings were mostly 1.6 to 3 times too large."}, "notes": ["The gradients are for atoms at rest. Vzz is the tensor's principal value of largest size. A coupling is the size of eQVzz/h, for the isotope's tabulated quadrupole moment Q (Stone, IAEA, INDC(NDS)-0833, 2021). A site's number counts its element's sites in the structure's order.", "The gradients are those of the magnetic state, whose order, uneven filling of the orbitals or slight distortion can give a site a gradient or an asymmetry that the structure's symmetry forbids. Where it makes a site's atoms differ, the largest is given. An NQR line leaves out the hyperfine field of that order, which would split it.", "The remaining notes are on the crystal's structure and ground state.", "r²SCAN puts the magnetic metals Cr, Fe and Co too low in energy beside many of their compounds, so one that has been made can seem unstable, most of all where that element is among its competing phases.", "r²SCAN can give a metal moments that are too large, or that the real one lacks, and can choose the wrong order."], "caution": "Some of these results are doubtful; see the notes after them.", "structure": {"cell": {"a": 3.703, "b": 3.726, "c": 7.156}, "sites": [["Fe", "2q", 0, 0, 0.2448], ["Ni", "1e", 0, 0.5, 0], ["Ni", "2t", 0.5, 0.5, 0.2439], ["Rh", "1b", 0.5, 0, 0], ["Rh", "1d", 0.5, 0, 0.5], ["Rh", "1g", 0, 0.5, 0.5]], "relaxed_in": "r²SCAN", "starting_structure": "a calculated one from the Alexandria database"}, "values": {"sites": {"Fe": {"Vzz_1e21_V_per_m2": 1.7, "asymmetry": 0.78}, "Ni1": {"Vzz_1e21_V_per_m2": -1.65, "asymmetry": 0.9, "Vzz_axis": "along b", "isotope": "61Ni", "quadrupole_coupling_size_MHz": 6.46, "highest_NQR_line_MHz": 3.64}, "Ni2": {"Vzz_1e21_V_per_m2": 0.97, "asymmetry": 0.02, "Vzz_axis": "along a", "isotope": "61Ni", "quadrupole_coupling_size_MHz": 3.8, "highest_NQR_line_MHz": 1.9}, "Rh1": {"Vzz_1e21_V_per_m2": -0.94, "asymmetry": 0.45}, "Rh2": {"Vzz_1e21_V_per_m2": null}, "Rh3": {"Vzz_1e21_V_per_m2": -0.86, "asymmetry": 0.18}}}, "ground_state": {"method": "r²SCAN", "program": "our DFT code", "energy_above_hull_meV_per_atom": 20, "magnetic_order": "ferromagnetic"}, "notes_on_the_results": {"notes": ["In 10²¹ V/m², Vzz comes out as +0.13 (asymmetry 0.89) at Rh2. That isn't given as a value, since it changes much with the k-points.", "By Löwdin's projections, Ni1's d orbitals hold 8.77 electrons, and dxy + dx²−y² − (dxz + dyz)/2 − dz² is −0.02, with z along the axis of Vzz; Ni2's d orbitals hold 8.76 electrons, and dxy + dx²−y² − (dxz + dyz)/2 − dz² is −0.01, with z along the axis of Vzz. These counts move charge from anions to cations, so they compare only between sites with like neighbours, and to about 0.03 electron. A positive imbalance makes Vzz more positive, but uneven p orbitals, which aren't counted, often outweigh it.", "The gradient at Ni1 and Ni2 is less sure than the known error says. In our repeats of gradients over 0.3 × 10²¹ V/m² that passed our other checks, our DFT code's and VASP's sizes differed by over a quarter at 17 of 48 sites of Ni and 12 of 44 of Ir, against 4% of all others.", "At Fe, Rh1 and Rh3, a coarser mesh of k-points may change the gradient by up to a quarter, or by 0.04 × 10²¹ V/m² where it is small.", "Where the asymmetry is near 1, Vzz's sign and axis say little.", "The remaining notes are on the crystal's structure and ground state.", "The ground state leaves out spin–orbit coupling, which is strong on Rh, and can change or remove the moments, and with them the order and any gap."]}, "run_times": {"this_property": ["Our DFT code, r²SCAN single point with electric field gradients, 2 runs (8 atoms, spin-polarised): 88 s (1,960 k-points) and 2.6 min (3,872 k-points) on 16 vCPUs (AMD EPYC).", "Our DFT code, r²SCAN single point (8 atoms, 900 k-points, spin-polarised): 54 s on 16 vCPUs (AMD EPYC).", "Together these used 79 vCPU-minutes."]}}